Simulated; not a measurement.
{"formula": "NdNiGa2", "space_group": "Cmmm", "property": "optical response and colour of a metal", "method": {"name": "r²SCAN", "program": "our DFT code", "known_error": "In our tests on 21 metals, its reflectance near 633 nm missed the measured one by 4 percentage points in the median, but by 19 to 28 in copper, TiN and AuAl₂, and in an earlier test by 38 in VN."}, "notes": ["The spectrum is that of independent particles, without local fields or spin–orbit coupling. The free electrons' damping isn't calculated, but taken as 0.1 eV. The transitions between bands are smeared by 0.1 eV, and their lifetimes, which would smooth peaks and dips, are left out.", "A reflectance is a flat surface's at normal incidence, and the colour is that of its mirror reflection in daylight. They and ε are means over polarisations. The film is free-standing and has that mean ε, and the sunlight is AM1.5G. The sphere is far smaller than the wavelength, and a value for a range is a mean over photon energy. The dip is the lowest clear local minimum from 390 to 750 nm, and its place is only rough.", "The 4f electrons of Nd are held in the core, so every transition from or to them is missing.", "The lowest plasmon is taken as the first energy at which ε₁ rises through zero with an ε₂ under 2, or under 5 if that zero is sharp. The strongest peak of energy loss can lie far higher. Over 8 eV ε₁ often grazes zero, so the plasmon can be many eV wide, and another zero could have counted. Its energy hasn't been tested against measurement.", "The remaining notes are on the crystal's structure and ground state.", "Nd is calculated as trivalent, with its 4f electrons held in the core, so their moment and levels are left out. Its PAW file is pslibrary's, regenerated with an added f projector that was set by agreement with VASP."], "caution": "The crystal's structure or ground state is in some doubt; see the notes after the results.", "structure": {"cell": {"a": 4.175, "b": 17.401, "c": 4.158}, "sites": [["Nd", "4i", 0, 0.358, 0], ["Ni", "4j", 0, 0.0724, 0.5], ["Ga", "2a", 0, 0, 0], ["Ga", "2c", 0.5, 0, 0.5], ["Ga", "4j", 0, 0.2092, 0.5]], "relaxed_in": "r²SCAN", "starting_structure": "a measured one from the Crystallography Open Database"}, "values": {"unscreened_plasma_energy_of_free_electrons_eV": 4.55, "least_unscreened_plasma_energy_over_polarisations_eV": 2.36, "polarisation_of_plasmon_and_onset": "along c", "lowest_plasmon_eV": 13.65, "interband_onset_eV": null, "reflectance_percent": {"450 nm": 38, "550 nm": 44, "633 nm": 49, "650 nm": 51}, "permittivity_at_633_nm": {"ε1": -2.5, "ε2": 13}, "dip_in_reflectance": {"wavelength_nm": 410, "reflectance_percent": 36}, "interband_ε2": {"0.5 eV": 36, "0.75 eV": 30, "1 eV": 25, "1.25 eV": 22, "1.5 eV": 19, "2 eV": 12, "3 eV": 9.0, "5 eV": 9.7}, "plasmonic_quality_−ε1/ε2_at_633_nm": 0.19, "colour_CIELAB": {"L*": 73, "a*": -1, "b*": 7, "C*": 7}, "sunlight_absorbed_by_an_opaque_piece_percent": 44, "daylight_through_a_10_nm_film_percent": 36, "width_of_hyperbolic_range_eV": 0.0, "absorption_of_a_small_sphere_in_water_um2_per_um3": {"400 to 700 nm": 21, "700 to 1350 nm": 6.9}, "mean_interband_ε2_from_800_to_2500_nm": 26}, "ground_state": {"method": "r²SCAN", "program": "our DFT code", "energy_above_hull_meV_per_atom": 0, "magnetic_order_without_4f_moments": "none"}, "notes_on_the_results": {"notes": ["The free electrons' plasma energy is 4.55 eV (5.2 along a, 2.4 along b and 5.5 along c). The plasmon is given for light polarised along c, where the crystal conducts best. That polarisation's ε₁ first rises through zero at 2.06 eV, but with an ε₂ of 8.3 that is too damped to count as a plasmon. The lowest zero that is sharp, or has little loss, is the plasmon at 13.65 eV.", "Up to 8 eV, the mean ε₂ of the transitions between bands has a local peak of 11 at 3.9 eV. For light polarised along c, the ε₂ of the transitions between bands is already over 1 at 0.3 eV, the lowest energy that is looked at, so no onset is given. A clear window, in which it stays under 1 just above the plasmon, is looked for only where the plasmon lies under 5 eV.", "At 633 nm, by axis, ε is −1.3 + 9.6i along a, −4.5 + 20i along b and −1.6 + 8.7i along c. Depending on the polarisation, it reflects 44% along a, 59% along b and 44% along c, a contrast of 14 points by the unrounded values.", "The absorption of a small sphere of it in water has no strong, clear peak between 0.5 and 5 eV, but rises to 50 μm² per μm³ by 5 eV. The sphere's plasmon needs ε₁ near −3.5 and a small ε₂.", "From 0.64 eV to 1.52 eV, ε₁ is negative for one polarisation and positive for another, and that is the widest of several such stretches. But to count as hyperbolic it has to be larger in size than ε₂ in both, and no such range is 0.05 eV wide. Within that stretch it comes nearest at 0.98 eV, where ε is −23 + 29i along a, 13 + 32i along b and −24 + 22i along c.", "The remaining notes are on the crystal's structure and ground state.", "Learned potentials relaxed some other structures of this formula and put them higher, and DFT didn't calculate them, so one may still be lower."]}, "run_times": {"this_property": ["Our DFT code, r²SCAN single point with independent-particle optics (8 atoms, 432 k-points, 65 empty bands): 22 min on 4 vCPUs (AMD EPYC)."]}}